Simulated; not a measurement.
{"formula": "SmCo12B6", "space_group": "R-3m", "property": "Bader charges", "method": {"name": "r²SCAN, with Bader's analysis of the density", "program": "our DFT code", "known_error": "In our tests on ten compounds of lanthanides with 4f in the core, our DFT code's charge on the lanthanide was 0.03 to 0.08 e higher than VASP's, and no other element's differed by more."}, "notes": ["Sites are numbered by element in the order of the structure's list, and are given only where an element's atoms differ by 0.05 e or more.", "A Bader charge is not an oxidation state: in a salt it's usually smaller, and in an alloy it also counts how the atoms share the space.", "Our own script averages the atoms' charges, and gives any maximum of the density on a bond between two like atoms of a non-metal or metalloid to those atoms.", "Electrons between the atoms, as in an electride, count as an atom's unless the density has a maximum there.", "The remaining notes are on the crystal's structure and ground state.", "Sm is calculated as trivalent, with its 4f electrons held in the core, so their moment and levels are left out. Its PAW file is pslibrary's, regenerated with an added f projector that was set by agreement with VASP.", "r²SCAN puts the magnetic metals Cr, Fe and Co too low in energy beside many of their compounds, so one that has been made can seem unstable, most of all where that element is among its competing phases.", "r²SCAN can give a metal moments that are too large, or that the real one lacks, and can choose the wrong order."], "values": {"mean_charges_e": {"Sm": 1.72, "Co": 0.05, "B": -0.38}, "charges_of_unlike_sites_e": {"Co1": -0.02, "Co2": 0.12}, "mean_basin_volumes_Å3": {"Sm": 16.8, "Co": 10.3, "B": 7.8}}, "structure": {"cell": {"a": 9.365, "c": 7.376}, "sites": [["Sm", "3a", 0, 0, 0], ["Co", "18g", 0.3669, 0, 0.5], ["Co", "18h", 0.0911, 0.9089, 0.3684], ["B", "18h", 0.1485, 0.8515, 0.6215]], "relaxed_in": "r²SCAN", "starting_structure": "a calculated one from the Materials Project"}, "ground_state": {"method": "r²SCAN", "program": "our DFT code", "energy_above_hull_meV_per_atom": 8, "magnetic_order_without_4f_moments": "ferromagnetic"}, "run_times": {"this_property": ["Our DFT code, r²SCAN single point with Bader charges (19 atoms, 1,024 k-points, spin-polarised): 1.7 min on 16 vCPUs (AMD EPYC)."]}}